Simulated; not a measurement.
{"material": "amorphous SiO₂/largely crystalline HfO₂ with an oxide layer of 75% Pm and 25% Lu", "family": "dipole layers between amorphous silica and largely crystalline hafnia", "design": {"dopant": "Pm", "codopant": "Lu", "share": 25}, "added_cations_1e14_per_cm2": {"Lu": 1.81, "Pm": 5.44}, "method": "Learned potentials made this structure. NEP89 quenched the two films, and PET-MAD relaxed them, and then, with every mass set to 25 u, melted the middle of the stack at 5000 K, held it at 3200 K for 4.5 ps, cooled it to 1400 K in 9 ps and then to 100 K, and relaxed it. r²SCAN in our DFT code at 500 eV (PAW, Γ point, dipole correction) then relaxed it for up to 12 steps, towards 0.12 eV/Å. Atoms tagged 0 stayed where the potentials put them, and those tagged 2 moved as one body. The undoped stacks' and crystalline oxides' values were calculated beforehand in our DFT code, with the same PAW files. A threshold shift is the vacuum step of a blank, which is the same stack with a layer of HfO₂, less this stack's. The learned potential is poor for open 4f shells, so it melted La in place of Pm, and only the DFT relaxation tells the two apart. There Pm is trivalent, with its 4f electrons held in the core, so their levels are left out of the gap.", "check_against_measurements": "This method missed its check: for six elements, differences between mean shifts were 0.32 V off, where 0.25 was allowed and predicting no change gives 0.44. That supports a large change's direction, and not its size. The other quantities are unchecked. No measured shift was compared for Lu. No measured shift was compared for Pm.", "limits": "There is no silicon channel, gate metal or fixed charge, and the layer was put at the interface by hand. The potentials have no explicit long-range electrostatics. PET-MAD's energies favour large dipoles more than r²SCAN's do, so it probably exaggerates differences between layers. The slab's free faces can set its gap. The melt's height is fixed by an assumed volume for each oxide, which the added thickness mostly repeats.", "note": "This is one small glass. Its step scatters from glass to glass by 0.6 to 1.2 V, depending on the layer, so only the mean of many is a prediction. A state's shares are as our DFT code divides it among the atoms, and another division would give other shares.", "caution": "Some of these results are doubtful; see the notes after them.", "zero_of_the_shifts": "The blank only adds HfO₂ to HfO₂, which should shift nothing, yet its vacuum step lies 0.26 ± 0.05 V from that of the stack with no layer, for an unknown cause. So the zero of these shifts is unsure by about that much, and those from the blank were mostly more negative than the measured ones.", "threshold_shift_of_all_cells_V": {"mean": -0.465, "standard_error": 0.071, "cells": 128, "mean_from_the_stack_with_no_layer": -0.201}, "r2SCAN": {"vacuum_step_hafnia_less_silica_eV": -1.206, "slab_gap_eV": 4.309, "highest_filled_state_shares": {"O": 0.95, "Si": 0.0, "Hf": 0.05, "Pm": 0.0, "Lu": 0.0}, "lowest_empty_state_shares": {"O": 0.39, "Si": 0.0, "Hf": 0.61, "Pm": 0.0, "Lu": 0.0}, "threshold_shift_V": -0.634, "largest_force_left_eV_per_angstrom": 0.232, "dopants": {"Lu": {"effective_coordination_number": 5.14, "oxygen_bond_angstrom": 2.221, "share_of_its_oxygens_on_Si": 0.82, "share_of_its_oxygens_on_Hf": 0.27}, "Pm": {"effective_coordination_number": 5.56, "oxygen_bond_angstrom": 2.377, "share_of_its_oxygens_on_Si": 0.66, "share_of_its_oxygens_on_Hf": 0.41}}, "Si_O_Si_bridges": 37, "oxygens_on_one_Si": 22, "O_O_bonds": 0}, "structure_from_the_learned_potentials": {"cell_angstrom": [10.5, 10.5, 30.0], "elements": "O Si O Si O O Si Si O Si O Si O O O O Si O O O O Si Si O O O Si O O O O O Si O O O O Si O O O O Si O O Si Si Si O O O Si O O Si O O O O O O Si Si O O O O O Si Si Si Si O Hf O O Hf O O O Hf Hf O O O Hf O Hf O Hf O O Hf O O O O Hf O O O O O Hf Hf O O Hf Hf O O Hf Hf O Hf O O Hf O O O O O O O O Hf O Hf O Hf O O O O O O Hf O O O Hf Hf Hf O O Pm Lu O Pm O Pm O Lu O Pm Pm Pm O O O O O O", "tags": "00111000011111000101011110011001010101110110101111110011011000000000001111222222211212111121222212111111212122222222212111122221112212121111211111111111111111111111", "positions_angstrom": [[10.264, 2.8, 5.728], [2.263, 7.018, 7.272], [4.243, 4.14, 10.828], [6.784, 2.384, 16.793], [3.337, 7.139, 11.5], [3.798, 2.827, 8.517], [10.419, 5.594, 7.768], [8.931, 3.667, 6.236], [3.517, 6.931, 6.269], [4.939, 7.457, 15.332], [5.75, 1.998, 9.99], [4.285, 2.752, 10.064], [1.308, 8.498, 10.872], [5.032, 10.173, 11.043], [2.628, 7.058, 8.852], [5.298, 7.05, 8.093], [6.586, 6.3, 8.685], [7.395, 7.927, 20.297], [7.691, 7.498, 8.75], [9.194, 6.766, 11.008], [1.378, 5.684, 7.089], [10.027, 9.814, 15.527], [5.487, 2.581, 13.956], [9.088, 2.374, 10.136], [10.425, 0.357, 11.124], [4.754, 1.205, 6.576], [3.985, 2.627, 6.913], [7.605, 0.309, 10.639], [0.414, 9.3, 16.783], [5.816, 10.239, 8.546], [1.142, 0.468, 6.358], [6.172, 6.459, 15.508], [9.658, 3.0, 8.798], [4.1, 2.925, 14.685], [2.437, 2.69, 6.364], [0.392, 6.128, 15.818], [10.167, 6.987, 8.544], [10.304, 5.756, 11.668], [0.047, 3.743, 14.509], [6.562, 2.006, 15.133], [7.506, 3.908, 5.45], [2.902, 10.469, 12.842], [6.093, 0.405, 10.016], [3.308, 9.922, 7.668], [8.893, 1.628, 12.682], [5.055, 7.336, 6.506], [0.342, 9.617, 10.148], [9.049, 7.518, 9.579], [6.407, 5.851, 10.21], [9.746, 0.942, 15.558], [9.381, 9.052, 9.833], [10.327, 5.381, 14.512], [1.452, 8.335, 6.764], [1.031, 9.946, 8.764], [2.166, 7.099, 10.401], [3.379, 1.715, 10.996], [5.306, 8.948, 6.282], [1.155, 5.878, 10.758], [4.205, 7.792, 16.802], [5.923, 6.235, 5.64], [10.247, 4.506, 8.95], [1.723, 9.815, 7.343], [6.281, 4.722, 6.211], [6.855, 5.044, 7.701], [4.933, 3.802, 6.283], [8.547, 2.899, 7.619], [9.44, 5.187, 6.546], [0.447, 2.175, 8.213], [0.943, 2.064, 6.643], [4.836, 10.209, 7.24], [4.101, 0.629, 11.996], [8.921, 1.132, 11.153], [4.433, 0.122, 16.767], [3.597, 1.92, 16.37], [0.614, 6.434, 24.486], [0.609, 8.876, 24.548], [9.364, 2.488, 24.125], [2.36, 6.483, 22.528], [4.11, 6.433, 24.485], [2.361, 1.236, 22.544], [2.36, 7.729, 24.117], [5.797, 6.644, 20.426], [8.966, 2.844, 19.412], [9.36, 9.208, 22.735], [0.629, 7.87, 20.437], [5.863, 2.488, 24.126], [6.28, 3.772, 13.218], [5.661, 1.168, 20.457], [9.069, 5.602, 18.611], [2.295, 6.603, 20.336], [5.858, 6.487, 22.527], [2.841, 3.291, 17.575], [0.613, 5.071, 23.01], [2.361, 3.954, 22.728], [7.612, 8.876, 24.55], [0.612, 3.633, 24.544], [7.646, 0.354, 20.755], [9.361, 7.732, 24.118], [2.417, 10.359, 18.777], [4.042, 0.02, 21.008], [7.665, 5.336, 20.861], [5.681, 10.142, 19.146], [1.754, 1.574, 15.771], [9.424, 6.669, 20.302], [4.111, 10.322, 23.026], [2.129, 7.794, 18.426], [9.364, 6.484, 22.531], [4.305, 3.961, 19.012], [7.612, 10.324, 23.028], [5.863, 3.958, 22.731], [7.612, 1.191, 24.503], [2.362, 2.486, 24.126], [0.611, 10.323, 23.026], [9.365, 3.954, 22.726], [7.615, 5.07, 23.007], [0.615, 1.189, 24.502], [4.109, 8.874, 24.546], [0.59, 9.154, 18.814], [4.112, 1.188, 24.501], [5.216, 1.319, 12.983], [4.195, 5.26, 20.897], [9.503, 0.15, 18.793], [0.621, 10.461, 20.916], [5.862, 9.212, 22.738], [7.615, 3.633, 24.54], [5.862, 1.24, 22.544], [5.86, 7.73, 24.117], [2.764, 5.332, 18.885], [7.647, 4.242, 19.076], [9.302, 8.12, 18.692], [4.111, 5.07, 23.009], [2.36, 9.209, 22.735], [5.867, 5.427, 18.773], [9.362, 1.235, 22.545], [0.598, 5.431, 20.851], [7.61, 6.436, 24.481], [4.244, 7.794, 19.923], [2.334, 1.082, 20.415], [0.857, 2.119, 19.548], [6.848, 8.638, 17.378], [4.111, 3.631, 24.542], [9.58, 1.322, 20.425], [4.039, 9.179, 18.293], [7.69, 9.483, 18.979], [7.272, 0.959, 17.344], [9.583, 4.373, 11.944], [0.066, 2.348, 17.316], [8.44, 3.586, 13.474], [5.304, 8.83, 14.57], [0.838, 1.42, 13.686], [0.474, 9.619, 14.178], [2.272, 8.294, 13.388], [3.84, 2.378, 20.12], [6.62, 10.026, 15.788], [0.402, 6.235, 13.176], [5.214, 5.699, 12.013], [2.471, 6.115, 16.803], [8.227, 6.826, 16.533], [6.203, 2.969, 19.782], [5.317, 2.899, 17.304], [8.593, 9.047, 15.411], [8.707, 5.505, 14.5], [7.85, 3.582, 17.018], [3.64, 6.746, 14.564]]}, "structure_after_r2SCAN": {"cell_angstrom": [10.5, 10.5, 30.0], "elements": "O Si O Si O O Si Si O Si O Si O O O O Si O O O O Si Si O O O Si O O O O O Si O O O O Si O O O O Si O O Si Si Si O O O Si O O Si O O O O O O Si Si O O O O O Si Si Si Si O Hf O O Hf O O O Hf Hf O O O Hf O Hf O Hf O O Hf O O O O Hf O O O O O Hf Hf O O Hf Hf O O Hf Hf O Hf O O Hf O O O O O O O O Hf O Hf O Hf O O O O O O Hf O O O Hf Hf Hf O O Pm Lu O Pm O Pm O Lu O Pm Pm Pm O O O O O O", "tags": "00111000011111000101011110011001010101110110101111110011011000000000001111222222211212111121222212111111212122222222212111122221112212121111211111111111111111111111", "positions_angstrom": [[10.264, 2.8, 5.728], [2.263, 7.018, 7.272], [4.163, 4.153, 10.804], [6.72, 2.257, 16.462], [3.361, 7.163, 11.478], [3.798, 2.827, 8.517], [10.419, 5.594, 7.768], [8.931, 3.667, 6.236], [3.517, 6.931, 6.269], [4.681, 7.36, 15.033], [5.719, 1.991, 10.029], [4.258, 2.763, 10.058], [1.328, 8.502, 10.877], [4.912, 10.118, 10.936], [2.628, 7.058, 8.852], [5.298, 7.05, 8.093], [6.586, 6.3, 8.685], [7.193, 8.076, 19.859], [7.691, 7.498, 8.75], [9.22, 6.757, 11.004], [1.378, 5.684, 7.089], [9.845, 9.719, 15.08], [5.41, 2.514, 13.703], [9.03, 2.334, 10.088], [10.427, 0.381, 11.08], [4.754, 1.205, 6.576], [3.985, 2.627, 6.913], [7.554, 0.266, 10.65], [0.211, 9.105, 16.307], [5.816, 10.239, 8.546], [1.142, 0.468, 6.358], [6.049, 6.55, 14.988], [9.658, 3.0, 8.798], [3.986, 2.794, 14.374], [2.437, 2.69, 6.364], [0.137, 6.009, 15.799], [10.167, 6.987, 8.544], [10.327, 5.73, 11.636], [-0.189, 3.663, 14.45], [6.521, 1.95, 14.82], [7.506, 3.908, 5.45], [2.781, 10.533, 12.76], [6.046, 0.391, 10.016], [3.308, 9.922, 7.668], [8.886, 1.611, 12.618], [5.055, 7.336, 6.506], [0.348, 9.612, 10.148], [9.048, 7.512, 9.581], [6.404, 5.853, 10.212], [9.65, 0.844, 15.228], [9.388, 9.045, 9.843], [10.17, 5.315, 14.439], [1.452, 8.335, 6.764], [1.031, 9.946, 8.764], [2.177, 7.103, 10.396], [3.317, 1.726, 10.933], [5.306, 8.948, 6.282], [1.184, 5.874, 10.743], [4.045, 7.723, 16.52], [5.923, 6.235, 5.64], [10.247, 4.506, 8.95], [1.723, 9.815, 7.343], [6.281, 4.722, 6.211], [6.855, 5.044, 7.701], [4.933, 3.802, 6.283], [8.547, 2.899, 7.619], [9.44, 5.187, 6.546], [0.447, 2.175, 8.213], [0.943, 2.064, 6.643], [4.836, 10.209, 7.24], [4.002, 0.595, 11.884], [8.894, 1.09, 11.1], [4.27, 0.168, 16.313], [3.46, 2.081, 16.138], [0.393, 6.618, 24.048], [0.387, 9.059, 24.109], [9.142, 2.671, 23.686], [2.138, 6.667, 22.089], [3.888, 6.616, 24.046], [2.139, 1.419, 22.105], [2.138, 7.913, 23.678], [5.61, 6.809, 19.997], [8.805, 3.045, 19.117], [9.139, 9.392, 22.296], [0.327, 8.045, 19.981], [5.641, 2.671, 23.687], [6.146, 3.752, 12.991], [5.439, 1.304, 19.991], [8.689, 5.798, 18.15], [1.994, 6.765, 19.935], [5.636, 6.671, 22.088], [3.116, 3.944, 16.853], [0.392, 5.254, 22.571], [2.139, 4.137, 22.29], [7.39, 9.06, 24.111], [0.39, 3.816, 24.106], [7.458, 0.503, 20.249], [9.139, 7.915, 23.679], [2.207, 10.413, 18.349], [3.83, 0.21, 20.585], [7.444, 5.484, 20.432], [5.462, 10.235, 18.721], [1.579, 1.787, 15.686], [9.116, 6.854, 19.848], [3.889, 10.506, 22.587], [1.933, 7.863, 18.06], [9.142, 6.667, 22.092], [4.129, 4.207, 18.651], [7.391, 10.507, 22.589], [5.641, 4.142, 22.292], [7.391, 1.374, 24.064], [2.14, 2.669, 23.687], [0.389, 10.506, 22.588], [9.143, 4.137, 22.288], [7.393, 5.254, 22.568], [0.393, 1.372, 24.064], [3.888, 9.058, 24.107], [0.386, 9.231, 18.31], [3.891, 1.372, 24.063], [5.219, 1.179, 12.825], [4.045, 5.382, 20.473], [9.37, 0.321, 18.286], [0.412, 10.633, 20.494], [5.641, 9.396, 22.3], [7.393, 3.816, 24.102], [5.64, 1.423, 22.105], [5.639, 7.914, 23.678], [2.392, 5.344, 18.656], [7.417, 4.334, 18.684], [9.039, 8.283, 18.21], [3.889, 5.253, 22.57], [2.138, 9.392, 22.296], [5.676, 5.577, 18.322], [9.14, 1.418, 22.106], [0.312, 5.616, 20.438], [7.388, 6.619, 24.042], [4.043, 7.935, 19.537], [2.111, 1.208, 19.929], [0.675, 2.229, 19.008], [6.584, 8.671, 16.918], [3.889, 3.814, 24.103], [9.375, 1.434, 19.989], [3.845, 9.239, 17.891], [7.478, 9.654, 18.434], [7.172, 0.792, 16.941], [9.627, 4.32, 11.819], [-0.381, 2.345, 16.909], [8.323, 3.59, 13.26], [4.768, 8.751, 14.181], [0.723, 1.393, 13.568], [0.369, 9.602, 13.79], [2.331, 8.37, 13.259], [3.635, 2.346, 19.254], [6.257, 9.988, 15.293], [0.381, 6.151, 13.165], [5.137, 5.684, 11.949], [2.261, 6.104, 16.529], [8.051, 6.975, 16.135], [5.975, 3.186, 19.561], [5.318, 2.77, 17.049], [8.378, 9.025, 14.934], [8.562, 5.513, 14.292], [7.837, 3.405, 16.687], [3.383, 6.567, 14.383]]}, "notes_on_the_results": {"known_limit": "Where our DFT code holds a lanthanide's 4f shell in the core, it uses pslibrary's PAW files with an added f projector. That projector was set by agreement with VASP, so a repeat in VASP isn't wholly independent. "}, "run_times": ["melt and quench of 2 cells with the learned potential PET-MAD, 64 runs (164 atoms): 3,929 to 6,379 s each on 4 vCPUs (AMD EPYC).", "r²SCAN relaxation in our DFT code, 128 runs (164 atoms): 197 to 1,053 s each on 16 vCPUs (AMD EPYC, Intel Xeon).", "HSE06 single point in our DFT code, 4 runs (164 atoms): 778 to 956 s each on 16 vCPUs (AMD EPYC, Intel Xeon)."]}